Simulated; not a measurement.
{"formula": "Ca3PtZn", "space_group": "P2_1/c", "property": "electric field gradients and quadrupole couplings", "method": {"name": "r²SCAN", "program": "dft", "known_error": "These runs use's own PAW data, which differ from the ground state's."}, "notes": ["The gradients are for atoms at rest. Vzz is the tensor's principal value of largest size. A coupling is the size of eQVzz/h, for the isotope's tabulated quadrupole moment Q (Stone, IAEA, INDC(NDS)-0833, 2021). A site's number counts its element's sites in the structure's order.", "Spin–orbit coupling is left out, which can move the gradients at and beside Pt. In our tests it moved some heavy elements' by next to nothing, and Bi's in Bi₂Se₃ by over half.", "We haven't compared a gradient at Pt with measurement, so the known error doesn't cover it."], "caution": "Some of these results are doubtful; see the notes after them.", "values": {"sites": {"Ca1": {"Vzz_1e21_V_per_m2": 1.01, "asymmetry": 0.4, "isotope": "43Ca", "quadrupole_coupling_size_MHz": 0.992, "highest_NQR_line_MHz": 0.209}, "Ca2": {"Vzz_1e21_V_per_m2": 1.89, "asymmetry": 0.78, "isotope": "43Ca", "quadrupole_coupling_size_MHz": 1.87, "highest_NQR_line_MHz": 0.375}, "Ca3": {"Vzz_1e21_V_per_m2": 2.75, "asymmetry": 0.5, "isotope": "43Ca", "quadrupole_coupling_size_MHz": 2.71, "highest_NQR_line_MHz": 0.566}, "Pt": {"Vzz_1e21_V_per_m2": -19.5, "asymmetry": 0.88, "Vzz_axis": "at 21° to its shortest bond (to Zn)"}, "Zn": {"Vzz_1e21_V_per_m2": -5.39, "asymmetry": 0.29, "isotope": "67Zn", "quadrupole_coupling_size_MHz": 15.9, "highest_NQR_line_MHz": 4.69}}}, "structure": {"cell": {"a": 6.707, "b": 7.76, "c": 10.273, "beta": 90.19}, "sites": [["Ca", "4e", 0.1778, 0.1425, 0.4124], ["Ca", "4e", 0.2182, 0.5301, 0.6065], ["Ca", "4e", 0.2882, 0.5223, 0.2199], ["Pt", "4e", 0.0513, 0.7211, 0.8512], ["Zn", "4e", 0.4103, 0.7017, 0.9304]], "relaxed_in": "r²SCAN", "starting_structure": "a calculated one from the Alexandria database"}, "ground_state": {"method": "r²SCAN", "program": "dft", "energy_above_hull_meV_per_atom": 68, "magnetic_order": "none"}, "notes_on_the_results": {"notes": ["By Löwdin's projections in the DFT code, Pt's d orbitals hold 9.22 electrons, and dxy + dx²−y² − (dxz + dyz)/2 − dz² is +0.01, with z along the axis of Vzz. These counts move charge from anions to cations, so they compare only between sites with like neighbours, and to about 0.03 electron. A positive imbalance makes Vzz more positive, but uneven p orbitals, which aren't counted, often outweigh it.", "The gradient at Pt is what is left of large parts that cancel.", "At Ca1, Ca2, Ca3 and Zn, a coarser mesh of k-points may change the gradient by up to a quarter, or by 0.04 × 10²¹ V/m² where it is small.", "Where the asymmetry is near 1, Vzz's sign and axis say little."]}, "run_times": {"this_property": ["r²SCAN single point with electric field gradients (20 atoms, 336 k-points): 27 s on 16 vCPUs (AMD EPYC).", "r²SCAN single point with electric field gradients on a coarser k-mesh as a check (20 atoms, 180 k-points): 2.3 min on 4 vCPUs (Intel Xeon).", "r²SCAN single point (20 atoms, 180 k-points): 48 s on 16 vCPUs (Intel Xeon).", "Together these used 29 vCPU-minutes."]}}